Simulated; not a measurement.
{"material": "amorphous SiO₂/largely crystalline HfO₂ with an oxide layer of 50% Ba and 50% Sr", "family": "dipole layers between amorphous silica and largely crystalline hafnia", "design": {"dopant": "Ba", "codopant": "Sr", "share": 50}, "added_cations_1e14_per_cm2": {"Ba": 3.63, "Sr": 3.63}, "method": "Learned potentials made this structure. NEP89 quenched the two films, and PET-MAD relaxed them, and then, with every mass set to 25 u, melted the middle of the stack at 5000 K, held it at 3200 K for 4.5 ps, cooled it to 1400 K in 9 ps and then to 100 K, and relaxed it. r²SCAN at 500 eV (PAW, Γ point, dipole correction) then relaxed it for up to 12 steps, towards 0.12 eV/Å. Atoms tagged 0 stayed where the potentials put them, and those tagged 2 moved as one body. The undoped stacks' and crystalline oxides' values were calculated beforehand in the DFT code, with the same PAW files. A threshold shift is the vacuum step of a blank, which is the same stack with a layer of HfO₂, less this stack's.", "check_against_measurements": "This method missed its check: for six elements, differences between mean shifts were 0.32 V off, where 0.25 was allowed and predicting no change gives 0.44. That supports a large change's direction, and not its size. The other quantities are unchecked. No measured shift was compared for Ba. Measured with Sr alone, in other stacks: the most negative of five caps of unknown dose (Kirsch et al., Applied Physics Letters, 2008), whose shifts were 0.25 to 0.6 V in size (Sivasubramani et al., VLSI Symposium 2007).", "limits": "There is no silicon channel, gate metal or fixed charge, and the layer was put at the interface by hand. The potentials have no explicit long-range electrostatics. PET-MAD's energies favour large dipoles more than r²SCAN's do, so it probably exaggerates differences between layers. The slab's free faces can set its gap. The melt's height is fixed by an assumed volume for each oxide, which the added thickness mostly repeats.", "note": "This is one small glass. Its step scatters from glass to glass by 0.6 to 1.2 V, depending on the layer, so only the mean of many is a prediction. A state's shares are as the DFT code divides it among the atoms, and another division would give other shares.", "zero_of_the_shifts": "The blank only adds HfO₂ to HfO₂, which should shift nothing, yet its vacuum step lies 0.26 ± 0.05 V from that of the stack with no layer, for an unknown cause. So the zero of these shifts is unsure by about that much, and those from the blank were mostly more negative than the measured ones.", "threshold_shift_of_all_cells_V": {"mean": -1.174, "standard_error": 0.09, "cells": 127, "mean_from_the_stack_with_no_layer": -0.912}, "r2SCAN": {"vacuum_step_hafnia_less_silica_eV": -0.345, "slab_gap_eV": 3.713, "highest_filled_state_shares": {"O": 0.95, "Si": 0.04, "Hf": 0.0, "Ba": 0.02, "Sr": 0.0}, "lowest_empty_state_shares": {"O": 0.55, "Si": 0.04, "Hf": 0.06, "Ba": 0.27, "Sr": 0.09}, "threshold_shift_V": -0.451, "largest_force_left_eV_per_angstrom": 0.035, "dopants": {"Ba": {"effective_coordination_number": 5.34, "oxygen_bond_angstrom": 2.718, "share_of_its_oxygens_on_Si": 0.5, "share_of_its_oxygens_on_Hf": 0.5}, "Sr": {"effective_coordination_number": 4.96, "oxygen_bond_angstrom": 2.484, "share_of_its_oxygens_on_Si": 0.53, "share_of_its_oxygens_on_Hf": 0.47}}, "Si_O_Si_bridges": 44, "oxygens_on_one_Si": 8, "O_O_bonds": 0}, "structure_from_the_learned_potentials": {"cell_angstrom": [10.5, 10.5, 29.0], "elements": "O Si O O Si O O O Si O O O Si Si O O Si O O Si Si Si O O O O O O O Si Si O O Si O Si Si O Si O O O O O O O Si O O Si O Si O Si O Si O O O Si O O O Si O O Si Si O O O O O O Hf O O Hf O Hf O Hf O O Hf O O O O O O Hf O O Hf Hf O O Hf O Hf O O O O O O Hf Hf Hf O Hf O Hf Hf O Hf O O O O Hf O O O Hf Hf O O Hf O O O Hf O O Hf O O O Hf O O O Ba O O O O O Sr O Sr Ba Ba Ba O Sr Sr O", "tags": "1110100111100111100000000110110111001101000010001111101001101001000010112221222212112121221121211111221121111122211211221122122112221211122212211111111111111111", "positions_angstrom": [[0.162, 10.441, 12.578], [9.266, 9.704, 12.042], [5.93, 6.114, 9.021], [5.727, 4.44, 7.174], [4.155, 9.021, 11.123], [9.86, 3.636, 5.774], [4.069, 10.345, 7.513], [7.615, 7.82, 10.293], [1.276, 0.928, 13.34], [6.976, 3.885, 9.602], [4.287, 8.51, 12.624], [3.89, 1.062, 5.17], [5.192, 7.603, 5.958], [5.834, 1.2, 10.827], [0.776, 4.612, 9.629], [3.22, 5.686, 8.973], [1.588, 5.973, 9.148], [2.062, 2.992, 5.523], [9.553, 6.292, 5.932], [6.739, 4.906, 8.332], [4.602, 10.347, 5.968], [10.162, 10.208, 6.4], [0.714, 2.523, 7.71], [4.682, 3.587, 5.086], [3.867, 2.398, 7.429], [7.328, 6.486, 12.656], [2.153, 1.549, 12.028], [0.279, 1.008, 5.603], [8.899, 2.264, 8.86], [8.51, 8.72, 9.283], [3.622, 2.554, 5.809], [1.516, 6.867, 10.539], [5.028, 2.101, 11.862], [8.312, 7.037, 11.561], [6.201, 0.14, 6.135], [4.479, 6.776, 8.802], [1.763, 6.286, 12.11], [0.636, 1.191, 10.055], [4.22, 1.172, 8.455], [3.086, 1.39, 9.589], [7.399, 4.626, 5.198], [4.439, 8.884, 5.26], [8.222, 4.952, 7.645], [5.248, 6.187, 5.164], [5.588, 1.474, 9.205], [1.017, 6.368, 7.64], [5.783, 4.693, 5.581], [9.318, 7.638, 8.268], [9.203, 5.937, 10.726], [10.2, 4.714, 10.907], [2.658, 9.706, 10.816], [2.057, 0.692, 10.648], [8.027, 10.083, 12.973], [8.778, 4.847, 6.098], [5.355, 10.147, 10.978], [7.301, 9.563, 6.638], [8.658, 9.953, 5.859], [0.696, 4.928, 12.169], [3.194, 5.518, 12.202], [10.303, 7.266, 7.024], [7.41, 1.592, 10.938], [10.142, 0.188, 7.954], [4.367, 7.405, 7.329], [8.088, 2.811, 10.14], [7.586, 9.566, 8.24], [0.325, 8.695, 6.37], [10.347, 1.604, 8.722], [0.586, 2.57, 6.095], [9.268, 3.414, 11.09], [6.732, 8.081, 6.235], [9.235, 9.745, 10.354], [4.324, 7.899, 9.948], [8.778, 9.399, 21.9], [5.278, 6.676, 22.099], [1.779, 8.15, 23.484], [3.91, 9.307, 16.643], [3.52, 1.754, 23.908], [0.025, 0.314, 22.378], [5.271, 4.146, 21.902], [0.025, 5.562, 22.385], [9.062, 5.968, 18.244], [5.28, 8.149, 23.489], [7.015, 0.595, 20.246], [10.324, 9.611, 16.536], [7.026, 0.312, 22.386], [3.526, 5.863, 20.306], [7.024, 1.752, 23.914], [5.207, 0.685, 18.292], [0.028, 9.445, 23.852], [1.776, 6.675, 22.097], [1.826, 5.904, 18.264], [8.692, 1.884, 19.93], [1.775, 1.426, 22.092], [8.499, 8.766, 18.694], [8.772, 2.898, 23.489], [1.773, 7.276, 19.798], [3.514, 8.387, 19.913], [4.998, 3.404, 18.094], [7.003, 10.096, 18.102], [2.307, 0.113, 14.259], [1.773, 2.898, 23.486], [7.031, 9.445, 23.862], [1.713, 8.634, 18.237], [8.791, 0.883, 18.172], [3.528, 7.006, 23.908], [1.715, 0.67, 18.238], [3.433, 0.636, 20.228], [5.334, 2.104, 19.699], [10.423, 9.712, 18.519], [3.492, 4.524, 18.699], [0.025, 1.751, 23.91], [3.526, 5.562, 22.383], [8.777, 6.676, 22.098], [3.406, 9.907, 18.508], [1.756, 1.976, 19.798], [8.775, 1.429, 22.096], [0.175, 4.668, 18.399], [0.089, 5.818, 20.286], [3.53, 9.448, 23.86], [0.029, 7.003, 23.913], [1.912, 3.351, 18.158], [8.889, 7.1, 19.835], [5.283, 9.396, 21.903], [5.276, 1.425, 22.1], [7.012, 6.364, 20.275], [8.779, 8.149, 23.486], [7.025, 5.561, 22.387], [7.169, 3.073, 19.534], [3.517, 3.093, 20.131], [3.525, 0.312, 22.382], [7.016, 4.194, 23.863], [1.782, 9.397, 21.899], [0.049, 8.287, 20.036], [5.272, 2.9, 23.488], [3.683, 6.725, 15.547], [0.038, 0.602, 20.253], [5.032, 7.56, 16.675], [8.767, 4.148, 21.905], [7.03, 7.002, 23.914], [1.773, 4.147, 21.903], [5.172, 7.186, 19.936], [0.018, 4.194, 23.859], [3.521, 4.197, 23.86], [6.512, 6.771, 15.689], [8.487, 8.3, 14.927], [10.343, 3.06, 19.59], [6.732, 9.715, 16.225], [9.422, 8.052, 12.259], [10.105, 4.024, 16.624], [4.878, 6.144, 18.184], [0.161, 1.601, 16.397], [5.754, 8.54, 18.592], [3.465, 3.587, 10.874], [1.292, 4.642, 14.762], [7.126, 4.635, 17.3], [5.106, 0.088, 14.074], [0.676, 2.183, 14.149], [1.919, 8.533, 15.392], [5.101, 6.419, 13.47], [1.398, 7.055, 13.448]]}, "structure_after_r2SCAN": {"cell_angstrom": [10.5, 10.5, 29.0], "elements": "O Si O O Si O O O Si O O O Si Si O O Si O O Si Si Si O O O O O O O Si Si O O Si O Si Si O Si O O O O O O O Si O O Si O Si O Si O Si O O O Si O O O Si O O Si Si O O O O O O Hf O O Hf O Hf O Hf O O Hf O O O O O O Hf O O Hf Hf O O Hf O Hf O O O O O O Hf Hf Hf O Hf O Hf Hf O Hf O O O O Hf O O O Hf Hf O O Hf O O O Hf O O Hf O O O Hf O O O Ba O O O O O Sr O Sr Ba Ba Ba O Sr Sr O", "tags": "1110100111100111100000000110110111001101000010001111101001101001000010112221222212112121221121211111221121111122211211221122122112221211122212211111111111111111", "positions_angstrom": [[0.262, 10.365, 12.44], [9.333, 9.65, 11.977], [5.931, 6.112, 9.018], [5.727, 4.44, 7.174], [4.12, 9.011, 11.124], [9.86, 3.636, 5.774], [4.069, 10.345, 7.513], [7.61, 7.816, 10.257], [1.235, 0.947, 13.253], [6.963, 3.866, 9.582], [4.222, 8.482, 12.62], [3.89, 1.062, 5.17], [5.192, 7.603, 5.958], [5.799, 1.212, 10.848], [0.796, 4.566, 9.572], [3.227, 5.677, 8.94], [1.593, 5.943, 9.112], [2.062, 2.992, 5.523], [9.553, 6.292, 5.932], [6.739, 4.906, 8.332], [4.602, 10.347, 5.968], [10.162, 10.208, 6.4], [0.714, 2.523, 7.71], [4.682, 3.587, 5.086], [3.867, 2.398, 7.429], [7.365, 6.407, 12.56], [2.221, 1.482, 11.998], [0.279, 1.008, 5.603], [8.877, 2.23, 8.831], [8.516, 8.715, 9.262], [3.622, 2.554, 5.809], [1.461, 6.86, 10.462], [4.999, 2.169, 11.828], [8.338, 6.986, 11.47], [6.201, 0.14, 6.135], [4.479, 6.776, 8.802], [1.718, 6.235, 12.005], [0.63, 1.216, 10.061], [4.22, 1.172, 8.455], [3.056, 1.327, 9.554], [7.399, 4.626, 5.198], [4.439, 8.884, 5.26], [8.222, 4.952, 7.645], [5.248, 6.187, 5.164], [5.575, 1.475, 9.214], [1.017, 6.368, 7.64], [5.783, 4.693, 5.581], [9.318, 7.638, 8.268], [9.198, 5.891, 10.604], [10.188, 4.665, 10.827], [2.619, 9.642, 10.768], [2.035, 0.633, 10.625], [8.137, 10.073, 12.919], [8.778, 4.847, 6.098], [5.286, 10.169, 11.002], [7.301, 9.563, 6.638], [8.658, 9.953, 5.859], [0.67, 4.879, 12.087], [3.151, 5.489, 12.025], [10.303, 7.266, 7.024], [7.384, 1.571, 10.932], [10.142, 0.188, 7.954], [4.367, 7.405, 7.329], [8.062, 2.774, 10.113], [7.586, 9.566, 8.24], [0.325, 8.695, 6.37], [10.347, 1.604, 8.722], [0.586, 2.57, 6.095], [9.257, 3.376, 11.037], [6.732, 8.081, 6.235], [9.282, 9.719, 10.301], [4.336, 7.885, 9.958], [8.553, 9.028, 21.526], [5.054, 6.305, 21.725], [1.554, 7.78, 23.111], [3.767, 8.979, 16.292], [3.296, 1.384, 23.534], [-0.2, -0.057, 22.004], [5.047, 3.776, 21.528], [-0.2, 5.192, 22.012], [8.846, 5.695, 17.898], [5.056, 7.779, 23.115], [6.791, 0.288, 19.879], [10.138, 9.365, 16.203], [6.802, -0.059, 22.012], [3.293, 5.519, 19.934], [6.799, 1.381, 23.54], [4.97, 0.369, 17.948], [-0.196, 9.075, 23.478], [1.552, 6.305, 21.723], [1.593, 5.583, 17.87], [8.482, 1.587, 19.6], [1.55, 1.056, 21.719], [8.293, 8.446, 18.321], [8.548, 2.528, 23.116], [1.559, 6.947, 19.424], [3.304, 8.043, 19.555], [4.769, 3.064, 17.693], [6.808, 9.808, 17.827], [2.151, 0.186, 14.327], [1.548, 2.527, 23.112], [6.807, 9.075, 23.488], [1.524, 8.322, 17.875], [8.612, 0.57, 17.871], [3.303, 6.635, 23.534], [1.524, 0.353, 17.892], [3.216, 0.296, 19.878], [5.118, 1.803, 19.325], [10.217, 9.415, 18.184], [3.27, 4.181, 18.32], [-0.2, 1.38, 23.536], [3.301, 5.192, 22.01], [8.552, 6.306, 21.724], [3.22, 9.585, 18.193], [1.536, 1.645, 19.444], [8.55, 1.058, 21.722], [-0.061, 4.355, 18.088], [-0.135, 5.496, 19.923], [3.306, 9.078, 23.486], [-0.195, 6.633, 23.539], [1.664, 3.034, 17.786], [8.669, 6.801, 19.492], [5.059, 9.026, 21.53], [5.052, 1.054, 21.726], [6.801, 6.035, 19.914], [8.554, 7.779, 23.112], [6.801, 5.191, 22.013], [6.957, 2.753, 19.136], [3.298, 2.765, 19.748], [3.301, -0.058, 22.009], [6.791, 3.824, 23.489], [1.558, 9.026, 21.525], [-0.153, 7.966, 19.666], [5.048, 2.529, 23.114], [3.404, 6.243, 15.291], [-0.173, 0.27, 19.899], [4.709, 7.152, 16.39], [8.542, 3.778, 21.531], [6.805, 6.631, 23.54], [1.548, 3.776, 21.529], [4.964, 6.845, 19.597], [-0.207, 3.823, 23.485], [3.296, 3.826, 23.486], [6.253, 6.578, 15.403], [8.289, 8.156, 14.749], [10.14, 2.733, 19.271], [6.656, 9.718, 15.921], [9.448, 7.991, 12.164], [9.774, 3.729, 16.356], [4.691, 5.764, 17.876], [-0.068, 1.37, 16.072], [5.537, 8.213, 18.239], [3.371, 3.526, 10.784], [1.254, 4.613, 14.723], [6.973, 4.313, 16.903], [4.868, 0.052, 14.233], [0.546, 2.218, 13.919], [1.698, 8.455, 15.145], [5.08, 6.304, 13.206], [1.321, 7.004, 13.315]]}, "run_times": ["melt and quench of 2 cells with the learned potential PET-MAD, 64 runs (160 atoms): 2,020 to 5,320 s each on 4 vCPUs (AMD EPYC, Intel Xeon).", "r²SCAN relaxation, 127 runs (160 atoms): 115 to 1,219 s each on 16 vCPUs (AMD EPYC, Intel Xeon).", "HSE06 single point, 4 runs (160 atoms): 393 to 486 s each on 16 vCPUs (AMD EPYC)."]}